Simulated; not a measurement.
{"material": "amorphous Sc₂Ti₂O₇ on AlGaAs₂", "family": "amorphous insulators on silicon, germanium and other cubic channels", "design": {"channel": "AlGaAs2", "host": "Ti", "guest": "Sc", "share": 0.5, "nitrogen": 0}, "what": "one periodic stack of amorphous Sc₂Ti₂O₇ and AlGaAs₂(001), with two interfaces", "formula": "Al24Ga24Sc24Ti24As40O96", "method": "A stack is periodic, with two abrupt interfaces on AlGaAs₂(001), and has no native oxide, interlayer, hydrogen or fixed charge. Both of the channel's faces end in Al and Ga. The insulator has just enough extra anions to take the electrons of the faces' cut bonds. The channel is an unstrained, ordered cell of eight atoms, and not a random alloy. The insulator was melted and quenched between the faces by the learned potential PET-MAD, with every mass set to 25 u, under restraints that keep the channel whole, its back bonds free of anions, the anions apart and the film unpolarised. Then r²SCAN relaxed it for up to about eight steps at one k-point, with the channel's inner planes held, and lined up the two sides by the potentials at their atoms. The insulator's edges are medians over 6 cells of the glass alone, which PET-MAD quenched and r²SCAN relaxed. They are from PBE0 with 1/ε∞ of exact exchange, in one snapshot of PET-MAD's zero-point and 300 K vibrations. The channel's edges are HSE06's at r²SCAN's lattice, with the valence edge raised as spin–orbit coupling raises r²SCAN's. The code is our DFT code, but for the channel's lattice and spin–orbit shift and the glass's ε∞, which are VASP's.", "check_against_measurements": {"summary": "This method failed its check, against internal photoemission from one group on 12 channels and photoemission from seven groups on silicon. Between channels, a change in the insulator's conduction edge over the channel's valence edge was 0.68 eV off (root mean square), where 0.5 was allowed and predicting no change gives 0.70. A change of insulator was 0.69 eV off for electrons, against 0.64, and 0.87 for holes, against 0.92. Without silica, both were about twice as far off as predicting no change. Against internal photoemission, the conduction edges of insulators other than silica lay 0.5 eV too low on silicon, on average, and 0.5 eV too high on germanium. Barriers for holes were 0.7 eV too high on average, and Al₂O₃'s and HfO₂'s on silicon 0.9 to 2.3 eV too high. Nine of the alloy channels weren't compared, SiGe among them. The channel's gap, which the barrier for electrons subtracts, is unchecked, as are the density, the permittivity and the bonds.", "properties": {}}, "caveats": ["The potential feels no long-range field, and it sets where the ions near the interface end up, and so the interface's dipole. Melting eight pairs again in r²SCAN moved their mean barriers by up to 0.7 eV, and the standard errors leave that out.", "A stack has a gap if r²SCAN gives it over 0.3 eV at its one k-point. The others are averaged in, and the mean is unsound if they are the majority.", "By our own rule, a cell is partly crystallised if its cations' strongest Bragg peak is over half a perfect crystal's. Glassy ones have 0.15 to 0.4 of it, and some lie between.", "The hybrid's gaps of these glasses can miss those of real films by about 2 eV either way. Silica's is 9.9 eV against a measured 8.9 (Afanas'ev and Stesmans, 2000)."], "this_stack": {"electron_barrier_ev": 0.443, "hole_barrier_ev": 2.909, "r2scan_gap_at_one_k_point_ev": 1.449}, "mean_of_all_stacks": {"electron_barrier_ev": 0.323, "hole_barrier_ev": 3.029, "percent_with_a_gap": 100.0}, "partly_crystallised": false, "strongest_bragg_peak_of_the_cations": 0.199, "mean_atom_of_the_channel_faces": {"bonds_to_insulator_anions": 2.0, "bonds_to_insulator_cations": 0.375, "bonds_along_the_face": 0.0, "share_with_under_four_bonds": 0.0}, "largest_force_left_ev_angstrom": 0.059, "quench_ps": 14.1, "structure_from_learned_potential": {"lattice_angstrom": [[11.347, 0.0, 0.0], [0.0, 11.347, 0.0], [0.0, 0.0, 30.967]], "sites_fractional": [["Al", 0.0126, 0.0398, 0.4657], ["Ga", 0.2454, 0.22, 0.4565], ["Al", 0.9874, 0.4766, 0.4633], ["Ga", 0.2761, 0.7615, 0.4516], ["Al", 0.4748, 0.9812, 0.4627], ["Ga", 0.7741, 0.2836, 0.4543], ["Al", 0.533, 0.527, 0.4602], ["Ga", 0.7312, 0.746, 0.4534], ["As", 0.1313, 0.3734, 0.4158], ["As", 0.3823, 0.1179, 0.4102], ["As", 0.1161, 0.8774, 0.4182], ["As", 0.388, 0.6213, 0.4103], ["As", 0.6292, 0.3864, 0.4108], ["As", 0.8799, 0.1318, 0.4117], ["As", 0.6182, 0.8843, 0.412], ["As", 0.8767, 0.6211, 0.4156], ["Al", 0.0056, 0.2539, 0.3668], ["Ga", 0.2445, 0.9962, 0.3678], ["Al", 0.0003, 0.7507, 0.3691], ["Ga", 0.2512, 0.498, 0.3678], ["Al", 0.5025, 0.2521, 0.3667], ["Ga", 0.753, 0.0041, 0.3673], ["Al", 0.5034, 0.7531, 0.3651], ["Ga", 0.7549, 0.5062, 0.3652], ["As", 0.1246, 0.125, 0.3206], ["As", 0.3754, 0.375, 0.3206], ["As", 0.1246, 0.625, 0.3206], ["As", 0.3754, 0.875, 0.3206], ["As", 0.6246, 0.125, 0.3206], ["As", 0.8754, 0.375, 0.3206], ["As", 0.6246, 0.625, 0.3206], ["As", 0.8754, 0.875, 0.3206], ["Al", 0.0, 0.0, 0.2748], ["Ga", 0.25, 0.25, 0.2748], ["Al", 0.0, 0.5, 0.2748], ["Ga", 0.25, 0.75, 0.2748], ["Al", 0.5, 0.0, 0.2748], ["Ga", 0.75, 0.25, 0.2748], ["Al", 0.5, 0.5, 0.2748], ["Ga", 0.75, 0.75, 0.2748], ["As", 0.1246, 0.375, 0.229], ["As", 0.3754, 0.125, 0.229], ["As", 0.1246, 0.875, 0.229], ["As", 0.3754, 0.625, 0.229], ["As", 0.6246, 0.375, 0.229], ["As", 0.8754, 0.125, 0.229], ["As", 0.6246, 0.875, 0.229], ["As", 0.8754, 0.625, 0.229], ["Al", 0.0, 0.25, 0.1832], ["Ga", 0.25, 0.0, 0.1832], ["Al", 0.0, 0.75, 0.1832], ["Ga", 0.25, 0.5, 0.1832], ["Al", 0.5, 0.25, 0.1832], ["Ga", 0.75, 0.0, 0.1832], ["Al", 0.5, 0.75, 0.1832], ["Ga", 0.75, 0.5, 0.1832], ["As", 0.1246, 0.125, 0.1374], ["As", 0.3754, 0.375, 0.1374], ["As", 0.1246, 0.625, 0.1374], ["As", 0.3754, 0.875, 0.1374], ["As", 0.6246, 0.125, 0.1374], ["As", 0.8754, 0.375, 0.1374], ["As", 0.6246, 0.625, 0.1374], ["As", 0.8754, 0.875, 0.1374], ["Al", 0.9928, 0.0085, 0.0922], ["Ga", 0.2518, 0.2471, 0.0901], ["Al", 0.9999, 0.4981, 0.09], ["Ga", 0.2537, 0.7454, 0.0922], ["Al", 0.4985, 0.0019, 0.0894], ["Ga", 0.7508, 0.2504, 0.0869], ["Al", 0.5059, 0.498, 0.0904], ["Ga", 0.7445, 0.7537, 0.0908], ["As", 0.122, 0.3664, 0.0436], ["As", 0.3819, 0.1298, 0.0407], ["As", 0.1179, 0.874, 0.0527], ["As", 0.3871, 0.6286, 0.0455], ["As", 0.6251, 0.3781, 0.0385], ["As", 0.8812, 0.1297, 0.0389], ["As", 0.6146, 0.8724, 0.0419], ["As", 0.8741, 0.6304, 0.0459], ["Al", 0.0438, 0.22, 0.9895], ["Ga", 0.2393, 0.9951, 0.0068], ["Al", 0.9623, 0.7933, 0.0058], ["Ga", 0.2661, 0.4869, 0.0065], ["Al", 0.4694, 0.2892, 0.9905], ["Ga", 0.7526, 0.9906, 0.9992], ["Al", 0.5202, 0.726, 0.9905], ["Ga", 0.7393, 0.5302, 0.9964], ["O", 0.1321, 0.2911, 0.8042], ["O", 0.4515, 0.8132, 0.7485], ["O", 0.9421, 0.8523, 0.5835], ["O", 0.4595, 0.0173, 0.911], ["O", 0.1384, 0.1146, 0.481], ["Ti", 0.5588, 0.4175, 0.8421], ["O", 0.8456, 0.8651, 0.9783], ["O", 0.023, 0.1598, 0.8559], ["O", 0.4641, 0.2461, 0.764], ["O", 0.1915, 0.8405, 0.7272], ["O", 0.8857, 0.0596, 0.8065], ["Ti", 0.9926, 0.519, 0.6875], ["Ti", 0.2027, 0.1408, 0.546], ["O", 0.2484, 0.4616, 0.5488], ["O", 0.7455, 0.8211, 0.5094], ["Ti", 0.6457, 0.9417, 0.6456], ["O", 0.0308, 0.3777, 0.6498], ["Sc", 0.1126, 0.6967, 0.7542], ["O", 0.4776, 0.2772, 0.8514], ["Ti", 0.154, 0.5966, 0.541], ["O", 0.9578, 0.0039, 0.9085], ["O", 0.1952, 0.5969, 0.9721], ["O", 0.8995, 0.3624, 0.4839], ["O", 0.7127, 0.4735, 0.8667], ["O", 0.283, 0.4367, 0.6376], ["Ti", 0.2113, 0.9118, 0.8241], ["O", 0.4824, 0.4933, 0.6856], ["Sc", 0.7958, 0.981, 0.7499], ["Ti", 0.3044, 0.5363, 0.6812], ["O", 0.7548, 0.6113, 0.5616], ["O", 0.6891, 0.053, 0.9495], ["O", 0.4195, 0.2433, 0.6749], ["Sc", 0.2851, 0.1224, 0.6603], ["Sc", 0.681, 0.5055, 0.6857], ["O", 0.2373, 0.2294, 0.8959], ["O", 0.0138, 0.849, 0.6603], ["O", 0.6608, 0.3566, 0.6373], ["O", 0.5738, 0.7572, 0.8452], ["O", 0.4751, 0.7602, 0.9369], ["O", 0.2714, 0.6857, 0.5054], ["Ti", 0.5099, 0.87, 0.7954], ["Sc", 0.1427, 0.3645, 0.5977], ["O", 0.3682, 0.8733, 0.8313], ["O", 0.2012, 0.9619, 0.879], ["O", 0.1527, 0.5894, 0.6984], ["O", 0.8527, 0.4108, 0.7893], ["O", 0.2411, 0.7264, 0.8967], ["O", 0.6177, 0.642, 0.484], ["O", 0.2456, 0.1982, 0.6009], ["O", 0.9201, 0.0443, 0.5105], ["Ti", 0.0074, 0.2524, 0.6942], ["O", 0.0709, 0.3883, 0.7265], ["Ti", 0.6541, 0.714, 0.5401], ["Sc", 0.3329, 0.8173, 0.5425], ["O", 0.9444, 0.4401, 0.8676], ["O", 0.7132, 0.8645, 0.5987], ["O", 0.6183, 0.6174, 0.9707], ["Sc", 0.367, 0.8775, 0.9024], ["O", 0.634, 0.1048, 0.6511], ["O", 0.0433, 0.5114, 0.5755], ["Sc", 0.5123, 0.6825, 0.6289], ["O", 0.9663, 0.9621, 0.7333], ["Ti", 0.1937, 0.7411, 0.952], ["Ti", 0.5809, 0.112, 0.9141], ["Ti", 0.4104, 0.4365, 0.5519], ["O", 0.3172, 0.2232, 0.512], ["O", 0.5127, 0.2473, 0.9386], ["Ti", 0.563, 0.168, 0.8131], ["Ti", 0.4781, 0.3952, 0.7431], ["Sc", 0.139, 0.6194, 0.8598], ["O", 0.674, 0.648, 0.6474], ["O", 0.3577, 0.3867, 0.9716], ["O", 0.4731, 0.2994, 0.5729], ["O", 0.8513, 0.445, 0.7059], ["O", 0.0605, 0.5801, 0.4946], ["Sc", 0.1202, 0.0963, 0.9123], ["Sc", 0.5775, 0.6481, 0.904], ["Ti", 0.0893, 0.9433, 0.6988], ["Sc", 0.874, 0.505, 0.5916], ["O", 0.0673, 0.2357, 0.5538], ["O", 0.9555, 0.6365, 0.7344], ["Sc", 0.0936, 0.3304, 0.8797], ["O", 0.5059, 0.479, 0.7923], ["O", 0.6928, 0.1251, 0.7468], ["Ti", 0.8317, 0.5663, 0.7666], ["Sc", 0.8257, 0.9478, 0.553], ["O", 0.9502, 0.211, 0.7489], ["Sc", 0.4825, 0.3642, 0.6366], ["O", 0.6912, 0.8688, 0.7857], ["O", 0.2117, 0.4627, 0.8802], ["O", 0.1913, 0.7335, 0.5773], ["O", 0.6744, 0.2976, 0.8101], ["Ti", 0.7329, 0.7828, 0.8353], ["O", 0.2213, 0.95, 0.6505], ["Sc", 0.1132, 0.8735, 0.6026], ["Ti", 0.8124, 0.3582, 0.8459], ["O", 0.6272, 0.3527, 0.7216], ["Ti", 0.1723, 0.4124, 0.7694], ["O", 0.1542, 0.0357, 0.7902], ["O", 0.2807, 0.8805, 0.9644], ["O", 0.814, 0.2253, 0.8777], ["O", 0.709, 0.2377, 0.5064], ["Sc", 0.5327, 0.2249, 0.5165], ["O", 0.1422, 0.5534, 0.7949], ["O", 0.7972, 0.1115, 0.583], ["O", 0.4838, 0.4987, 0.8848], ["O", 0.8419, 0.3327, 0.5872], ["O", 0.375, 0.8743, 0.4803], ["O", 0.3963, 0.0291, 0.6992], ["O", 0.8366, 0.5157, 0.948], ["O", 0.6419, 0.0931, 0.8568], ["Ti", 0.7558, 0.224, 0.6271], ["Sc", 0.3597, 0.857, 0.6934], ["Ti", 0.8579, 0.5685, 0.8954], ["O", 0.5027, 0.7519, 0.5629], ["O", 0.759, 0.8972, 0.6836], ["O", 0.5263, 0.0604, 0.5055], ["O", 0.507, 0.0315, 0.7866], ["O", 0.5092, 0.8594, 0.6508], ["O", 0.3571, 0.6839, 0.6643], ["O", 0.8279, 0.6627, 0.8147], ["Sc", 0.3547, 0.3536, 0.9038], ["O", 0.753, 0.7021, 0.8969], ["Sc", 0.524, 0.1403, 0.7135], ["O", 0.1354, 0.0952, 0.9783], ["Ti", 0.8634, 0.0719, 0.8658], ["O", 0.0321, 0.2617, 0.9361], ["Ti", 0.0383, 0.1426, 0.7965], ["Sc", 0.8506, 0.7811, 0.6396], ["O", 0.8586, 0.2137, 0.6715], ["O", 0.4842, 0.4273, 0.4992], ["Sc", 0.8832, 0.2228, 0.5387], ["O", 0.1154, 0.1336, 0.6877], ["O", 0.1311, 0.7748, 0.815], ["O", 0.3113, 0.4371, 0.7364], ["O", 0.9839, 0.6698, 0.889], ["Sc", 0.8999, 0.8344, 0.9154], ["O", 0.4751, 0.5267, 0.592], ["O", 0.6978, 0.5925, 0.7422], ["O", 0.0412, 0.7874, 0.9568], ["O", 0.8062, 0.9051, 0.8641], ["O", 0.9189, 0.6065, 0.6442], ["Sc", 0.7749, 0.2876, 0.7475], ["O", 0.2159, 0.9748, 0.5563]]}, "structure_after_r2scan": {"lattice_angstrom": [[11.347, 0.0, 0.0], [0.0, 11.347, 0.0], [0.0, 0.0, 30.967]], "sites_fractional": [["Al", 0.0158, 0.0406, 0.4651], ["Ga", 0.2449, 0.2236, 0.4571], ["Al", 0.986, 0.4769, 0.4636], ["Ga", 0.276, 0.7596, 0.4514], ["Al", 0.4752, 0.9794, 0.4629], ["Ga", 0.7759, 0.2824, 0.4547], ["Al", 0.536, 0.5285, 0.4612], ["Ga", 0.73, 0.744, 0.4538], ["As", 0.1311, 0.3746, 0.4163], ["As", 0.3821, 0.1196, 0.4115], ["As", 0.1173, 0.8772, 0.4187], ["As", 0.3893, 0.6203, 0.411], ["As", 0.6306, 0.3863, 0.4118], ["As", 0.8806, 0.1315, 0.412], ["As", 0.619, 0.8833, 0.4123], ["As", 0.8757, 0.6214, 0.4161], ["Al", 0.0058, 0.2544, 0.3668], ["Ga", 0.2455, 0.9968, 0.3678], ["Al", 0.0002, 0.7506, 0.369], ["Ga", 0.2517, 0.4987, 0.3676], ["Al", 0.503, 0.2526, 0.3671], ["Ga", 0.7531, 0.0039, 0.3671], ["Al", 0.5034, 0.7527, 0.3653], ["Ga", 0.755, 0.5059, 0.3652], ["As", 0.1246, 0.125, 0.3206], ["As", 0.3754, 0.375, 0.3206], ["As", 0.1246, 0.625, 0.3206], ["As", 0.3754, 0.875, 0.3206], ["As", 0.6246, 0.125, 0.3206], ["As", 0.8754, 0.375, 0.3206], ["As", 0.6246, 0.625, 0.3206], ["As", 0.8754, 0.875, 0.3206], ["Al", 0.0, 0.0, 0.2748], ["Ga", 0.25, 0.25, 0.2748], ["Al", 0.0, 0.5, 0.2748], ["Ga", 0.25, 0.75, 0.2748], ["Al", 0.5, 0.0, 0.2748], ["Ga", 0.75, 0.25, 0.2748], ["Al", 0.5, 0.5, 0.2748], ["Ga", 0.75, 0.75, 0.2748], ["As", 0.1246, 0.375, 0.229], ["As", 0.3754, 0.125, 0.229], ["As", 0.1246, 0.875, 0.229], ["As", 0.3754, 0.625, 0.229], ["As", 0.6246, 0.375, 0.229], ["As", 0.8754, 0.125, 0.229], ["As", 0.6246, 0.875, 0.229], ["As", 0.8754, 0.625, 0.229], ["Al", 0.0, 0.25, 0.1832], ["Ga", 0.25, 0.0, 0.1832], ["Al", 0.0, 0.75, 0.1832], ["Ga", 0.25, 0.5, 0.1832], ["Al", 0.5, 0.25, 0.1832], ["Ga", 0.75, 0.0, 0.1832], ["Al", 0.5, 0.75, 0.1832], ["Ga", 0.75, 0.5, 0.1832], ["As", 0.1246, 0.125, 0.1374], ["As", 0.3754, 0.375, 0.1374], ["As", 0.1246, 0.625, 0.1374], ["As", 0.3754, 0.875, 0.1374], ["As", 0.6246, 0.125, 0.1374], ["As", 0.8754, 0.375, 0.1374], ["As", 0.6246, 0.625, 0.1374], ["As", 0.8754, 0.875, 0.1374], ["Al", 0.9924, 0.0077, 0.0925], ["Ga", 0.2509, 0.2462, 0.0906], ["Al", 0.9998, 0.4969, 0.0903], ["Ga", 0.2523, 0.7462, 0.0929], ["Al", 0.4981, 0.0015, 0.0897], ["Ga", 0.7495, 0.2503, 0.0879], ["Al", 0.5059, 0.498, 0.0908], ["Ga", 0.7449, 0.7519, 0.0914], ["As", 0.1168, 0.3618, 0.0443], ["As", 0.3791, 0.1282, 0.0414], ["As", 0.1138, 0.8703, 0.0531], ["As", 0.3845, 0.6285, 0.0468], ["As", 0.6231, 0.3762, 0.0393], ["As", 0.8763, 0.1261, 0.04], ["As", 0.6126, 0.8681, 0.0432], ["As", 0.8714, 0.6256, 0.0463], ["Al", 0.034, 0.2133, 0.9912], ["Ga", 0.2366, 0.9917, 0.0079], ["Al", 0.9594, 0.7866, 0.0066], ["Ga", 0.2628, 0.4843, 0.0101], ["Al", 0.4648, 0.2888, 0.9925], ["Ga", 0.7503, 0.984, 0.0004], ["Al", 0.5164, 0.7246, 0.9923], ["Ga", 0.7353, 0.527, 0.9965], ["O", 0.1227, 0.2875, 0.8057], ["O", 0.4473, 0.8136, 0.7514], ["O", 0.9439, 0.8543, 0.5822], ["O", 0.4325, 0.0123, 0.9369], ["O", 0.1403, 0.1164, 0.4819], ["Ti", 0.5314, 0.4196, 0.8454], ["O", 0.8425, 0.8586, 0.9797], ["O", 0.0179, 0.1501, 0.8567], ["O", 0.4363, 0.2414, 0.766], ["O", 0.1912, 0.8299, 0.7259], ["O", 0.8926, 0.0432, 0.8046], ["Ti", 0.9856, 0.5152, 0.6892], ["Ti", 0.2045, 0.1412, 0.5458], ["O", 0.2463, 0.4577, 0.5496], ["O", 0.747, 0.8244, 0.5087], ["Ti", 0.6445, 0.9331, 0.6427], ["O", 0.0295, 0.3722, 0.6512], ["Sc", 0.1023, 0.6945, 0.7548], ["O", 0.4244, 0.2956, 0.8534], ["Ti", 0.1551, 0.5948, 0.5411], ["O", 0.9588, 0.9865, 0.9088], ["O", 0.1938, 0.5889, 0.9731], ["O", 0.8994, 0.3627, 0.4853], ["O", 0.69, 0.4606, 0.8684], ["O", 0.2781, 0.4278, 0.64], ["Ti", 0.2139, 0.9107, 0.8263], ["O", 0.4743, 0.4781, 0.688], ["Sc", 0.7978, 0.9658, 0.7466], ["Ti", 0.2979, 0.5283, 0.6832], ["O", 0.763, 0.6215, 0.5641], ["O", 0.6864, 0.0422, 0.9507], ["O", 0.4176, 0.2319, 0.6762], ["Sc", 0.2882, 0.1133, 0.6595], ["Sc", 0.6674, 0.4942, 0.6856], ["O", 0.2203, 0.2313, 0.9002], ["O", 0.017, 0.8414, 0.658], ["O", 0.6531, 0.3443, 0.6406], ["O", 0.5699, 0.7554, 0.846], ["O", 0.4718, 0.7598, 0.9386], ["O", 0.271, 0.6817, 0.5052], ["Ti", 0.5098, 0.876, 0.7964], ["Sc", 0.1411, 0.3623, 0.598], ["O", 0.3728, 0.8842, 0.835], ["O", 0.2005, 0.9602, 0.8811], ["O", 0.1429, 0.5832, 0.6997], ["O", 0.8149, 0.3817, 0.7891], ["O", 0.2372, 0.7241, 0.897], ["O", 0.621, 0.6421, 0.486], ["O", 0.2478, 0.1961, 0.6011], ["O", 0.9237, 0.0468, 0.5102], ["Ti", 0.0107, 0.2452, 0.6928], ["O", 0.0595, 0.3824, 0.7284], ["Ti", 0.6587, 0.7212, 0.5423], ["Sc", 0.3349, 0.8146, 0.5414], ["O", 0.9154, 0.4144, 0.8669], ["O", 0.7109, 0.8569, 0.5949], ["O", 0.6141, 0.6162, 0.9722], ["Sc", 0.3622, 0.8791, 0.9071], ["O", 0.6361, 0.0946, 0.6451], ["O", 0.0455, 0.5113, 0.5779], ["Sc", 0.5028, 0.6744, 0.6273], ["O", 0.9698, 0.9393, 0.7327], ["Ti", 0.1859, 0.7316, 0.9521], ["Ti", 0.5572, 0.0983, 0.9244], ["Ti", 0.4082, 0.4274, 0.5508], ["O", 0.3171, 0.2286, 0.513], ["O", 0.5154, 0.2471, 0.9418], ["Ti", 0.5072, 0.1735, 0.8215], ["Ti", 0.4689, 0.3889, 0.745], ["Sc", 0.1336, 0.6206, 0.8593], ["O", 0.6573, 0.6306, 0.6473], ["O", 0.3522, 0.3845, 0.9746], ["O", 0.4751, 0.2923, 0.5727], ["O", 0.8402, 0.4377, 0.7071], ["O", 0.056, 0.579, 0.4965], ["Sc", 0.1135, 0.091, 0.9148], ["Sc", 0.5712, 0.6458, 0.9058], ["Ti", 0.0923, 0.9333, 0.6974], ["Sc", 0.8751, 0.5036, 0.5909], ["O", 0.0678, 0.2354, 0.5554], ["O", 0.9458, 0.6215, 0.7376], ["Sc", 0.0734, 0.3228, 0.8813], ["O", 0.494, 0.4784, 0.7933], ["O", 0.7022, 0.1079, 0.7364], ["Ti", 0.8161, 0.544, 0.7663], ["Sc", 0.8272, 0.9492, 0.5506], ["O", 0.9531, 0.1979, 0.7474], ["Sc", 0.4729, 0.3522, 0.6366], ["O", 0.6889, 0.8627, 0.7856], ["O", 0.1877, 0.4608, 0.8823], ["O", 0.195, 0.7317, 0.5773], ["O", 0.6272, 0.2801, 0.8211], ["Ti", 0.7265, 0.7709, 0.8345], ["O", 0.2253, 0.9409, 0.6503], ["Sc", 0.1169, 0.8726, 0.6008], ["Ti", 0.7804, 0.3365, 0.8459], ["O", 0.6165, 0.3362, 0.7265], ["Ti", 0.1625, 0.4087, 0.7708], ["O", 0.1573, 0.0318, 0.7915], ["O", 0.2671, 0.8687, 0.9671], ["O", 0.7892, 0.1912, 0.8721], ["O", 0.7108, 0.2342, 0.5068], ["Sc", 0.5358, 0.2206, 0.5155], ["O", 0.1315, 0.5502, 0.7956], ["O", 0.8025, 0.1094, 0.5822], ["O", 0.4637, 0.5067, 0.8883], ["O", 0.8371, 0.332, 0.5879], ["O", 0.3746, 0.8723, 0.4802], ["O", 0.3954, 0.0205, 0.7004], ["O", 0.827, 0.5094, 0.9466], ["O", 0.5553, 0.0798, 0.8649], ["Ti", 0.7528, 0.2181, 0.6261], ["Sc", 0.36, 0.85, 0.6938], ["Ti", 0.8458, 0.5542, 0.8928], ["O", 0.5017, 0.748, 0.5628], ["O", 0.7616, 0.8868, 0.6797], ["O", 0.5258, 0.0555, 0.5069], ["O", 0.5086, 0.0369, 0.7833], ["O", 0.508, 0.8515, 0.6504], ["O", 0.3546, 0.6739, 0.6668], ["O", 0.8112, 0.6385, 0.816], ["Sc", 0.3287, 0.3657, 0.9068], ["O", 0.7468, 0.6942, 0.8967], ["Sc", 0.5185, 0.1324, 0.7201], ["O", 0.1306, 0.0923, 0.9805], ["Ti", 0.8705, 0.0537, 0.8643], ["O", 0.0123, 0.249, 0.9375], ["Ti", 0.0367, 0.1349, 0.7966], ["Sc", 0.8573, 0.7795, 0.6353], ["O", 0.8565, 0.2123, 0.672], ["O", 0.4877, 0.4263, 0.4997], ["Sc", 0.885, 0.2231, 0.5384], ["O", 0.1167, 0.1251, 0.6866], ["O", 0.134, 0.7734, 0.8149], ["O", 0.3011, 0.4339, 0.7381], ["O", 0.9749, 0.6538, 0.8867], ["Sc", 0.8907, 0.8206, 0.9164], ["O", 0.4656, 0.5164, 0.5928], ["O", 0.6861, 0.5822, 0.7424], ["O", 0.0304, 0.7687, 0.9566], ["O", 0.8016, 0.8953, 0.8634], ["O", 0.9124, 0.6011, 0.6455], ["Sc", 0.7781, 0.268, 0.7366], ["O", 0.2186, 0.9748, 0.5566]]}, "definitions": "The barrier for holes is the channel's valence edge less the insulator's, and that for electrons is the insulator's conduction edge less the channel's. By our own rule, the glass's valence edge passes over one filled level for every 20 anions, which in oxides usually puts it 0.2 to 0.7 eV under the highest, and with nitrogen can put it further. Its conduction edge passes over up to as many empty levels that are spread over fewer than ten atoms.", "run_times": ["r²SCAN and HSE06 on the channel's crystal in our DFT code (8 atoms): 41 s on 16 vCPUs (AMD EPYC).", "melt, quench and vibrations of the glass with PET-MAD, 6 runs (110 atoms): 2,311 to 3,301 s each on 4 vCPUs (AMD EPYC).", "r²SCAN relaxation of the glass in our DFT code, 6 runs (110 atoms): 186 to 826 s each on 16 vCPUs (AMD EPYC, Intel Xeon).", "levels of the glass in our DFT code, once with HSE06 and twice with dielectric-dependent PBE0, 6 runs (110 atoms): 238 to 871 s each on 16 vCPUs (AMD EPYC, Intel Xeon).", "melt and quench of the insulator on the channel with PET-MAD, 10 runs (232 atoms): 546 to 1,466 s each on 16 vCPUs (AMD EPYC, Intel Xeon).", "r²SCAN relaxation of the stack in our DFT code, 10 runs (232 atoms): 196 to 830 s each on 16 vCPUs (AMD EPYC, Intel Xeon)."]}